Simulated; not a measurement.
{"formula": "SrCuF6", "space_group": "R-3m", "property": "lattice thermal conductivity", "of": {"temperature_K": 300}, "method": {"name": "harmonic phonons by finite displacements in r²SCAN", "program": "Our DFT code for the forces and phonopy 4.13 for the interpolation, with our own scripts for the force constants and sums", "known_error": "In our tests of r²SCAN, 11 of 136 crystals with a measured structure had an imaginary mode, and in 7 crystals whose lowest mode was at 20i to 73i cm⁻¹, VASP's lay within 9 cm⁻¹ of it."}, "notes": ["The electrons are smeared by 0.15 eV, which weakens any anomaly that comes from the Fermi surface.", "The k-points can move a metal's low modes far: in our tests a denser mesh raised one by half in one metal, and made a large imaginary one real in another.", "The spectrum is that of this magnetic state, and weak moments that the real metal lacks could hide an instability.", "Wavevectors q are in the reciprocal axes of the conventional cell. After ≡ comes the shortest equivalent one.", "The remaining notes are on the crystal's structure and ground state.", "Without a U, r²SCAN can turn an insulating oxide or halide with moments into a metal.", "r²SCAN can give a metal moments that are too large, or that the real one lacks, and can choose the wrong order."], "caution": "Some of these results are doubtful; see the notes after them.", "structure": {"cell": {"a": 7.162, "c": 6.618}, "sites": [["Sr", "3a", 0, 0, 0], ["Cu", "3b", 0, 0, 0.5], ["F", "18h", 0.1162, 0.8838, 0.6682]], "relaxed_in": "r²SCAN", "starting_structure": "a calculated one from the Alexandria database"}, "values": {"conductivity_W_per_m_K": null}, "ground_state": {"method": "r²SCAN", "program": "our DFT code", "energy_above_hull_meV_per_atom": 0, "magnetic_order": "ferromagnetic", "kind_of_order_is_decided_in_this_method": false}, "notes_on_the_results": {"notes": ["No conductivity was calculated, since the Boltzmann equation needs every phonon to be real.", "The imaginary modes weren't calculated again with more k-points, although too few can make one where the bands are steep.", "There are imaginary modes at 3 of the 4 wavevectors that were calculated. The lowest calculated mode is 88i cm⁻¹ at q = (0, 1/2, 1) ≡ (1/2, 1/2, 0). It has 100% of its kinetic energy on F. F moves furthest. So in r²SCAN the crystal would distort at 0 K, but that functional can invent such a mode in a magnetic metal. In our test it gave a stable ferromagnet (hcp Co) a mode of about 250i cm⁻¹ in two codes, where PBEsol has a real one at 266 cm⁻¹.", "The remaining notes are on the crystal's structure and ground state.", "The crystal's relaxation moved far from the starting structure.", "The crystal's relaxation began in space group R-3 with 8 atoms in the primitive cell, and ended within 0.03 Å of the higher symmetry of space group R-3m.", "The magnetic order is undecided, since the lowest states are too close to rank with confidence."]}, "run_times": {"this_property": ["Our DFT code, r²SCAN single point, 28 runs (spin-polarised): from 7 s (8 atoms, 1,024 k-points) to 1.8 min (16 atoms, 512 k-points) on 16 vCPUs, summing to 26 min.", "phonopy, phonon spectrum and thermal properties from given force constants (8 atoms): 2 s on 4 vCPUs (AMD EPYC).", "phonopy, phonon density of states from given force constants (8 atoms): 2 s on 4 vCPUs (AMD EPYC).", "Together these used 6.9 vCPU-hours."]}}